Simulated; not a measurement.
{"formula": "Ru3Ga2Ge", "space_group": "Cmmm", "property": "optical response and colour of a metal", "method": {"name": "r²SCAN", "program": "dft", "known_error": "In our tests on 21 metals, its reflectance near 633 nm missed the measured one by 4 percentage points in the median, but by 19 to 28 in copper, TiN and AuAl₂, and in an earlier test by 38 in VN."}, "notes": ["The spectrum is that of independent particles, without local fields or spin–orbit coupling. The free electrons' damping isn't calculated, but taken as 0.1 eV. The transitions between bands are smeared by 0.1 eV, and their lifetimes, which would smooth peaks and dips, are left out.", "A reflectance is a flat surface's at normal incidence, and the colour is that of its mirror reflection in daylight. They and ε are means over polarisations. The film is free-standing and has that mean ε, and the sunlight is AM1.5G. The sphere is far smaller than the wavelength, and a value for a range is a mean over photon energy. The dip is the lowest clear local minimum from 390 to 750 nm, and its place is only rough.", "The lowest plasmon is taken as the first energy at which ε₁ rises through zero with an ε₂ under 2, or under 5 if that zero is sharp. The strongest peak of energy loss can lie far higher."], "structure": {"cell": {"a": 4.242, "b": 12.729, "c": 2.999}, "sites": [["Ru", "2a", 0, 0, 0], ["Ru", "4i", 0, 0.3382, 0], ["Ga", "4j", 0, 0.1701, 0.5], ["Ge", "2c", 0.5, 0, 0.5]], "relaxed_in": "r²SCAN", "starting_structure": "a guess, made by putting other elements into another crystal's structure, and relaxing or resizing it with learned potentials"}, "values": {"unscreened_plasma_energy_of_free_electrons_eV": 6.65, "least_unscreened_plasma_energy_over_polarisations_eV": 6.0, "polarisation_of_plasmon_and_onset": "along c", "lowest_plasmon_eV": 1.72, "interband_onset_eV": null, "width_of_clear_window_above_plasmon_eV": 0.0, "reflectance_percent": {"450 nm": 47, "550 nm": 39, "633 nm": 29, "650 nm": 27}, "permittivity_at_633_nm": {"ε1": 5.6, "ε2": 6.8}, "dip_in_reflectance": {"wavelength_nm": 680, "reflectance_percent": 25}, "interband_ε2": {"0.5 eV": 36, "0.75 eV": 11, "1 eV": 4.9, "1.25 eV": 2.9, "1.5 eV": 2.7, "2 eV": 6.9, "3 eV": 13, "5 eV": 6.1}, "colour_CIELAB": {"L*": 68, "a*": -6, "b*": -10, "C*": 11}, "sunlight_absorbed_by_an_opaque_piece_percent": 40, "daylight_through_a_10_nm_film_percent": 36, "width_of_hyperbolic_range_eV": 0.0, "absorption_of_a_small_sphere_in_water_um2_per_um3": {"400 to 700 nm": 14, "700 to 1350 nm": 12}, "mean_interband_ε2_from_800_to_2500_nm": 8.2}, "ground_state": {"method": "r²SCAN", "program": "dft", "energy_above_hull_meV_per_atom": 0, "magnetic_order": "none"}, "notes_on_the_results": {"notes": ["The free electrons' plasma energy is 6.65 eV (6.9 along a, 6.0 along b and 7.0 along c). The plasmon is given for light polarised along c, where the crystal conducts best. With the transitions between bands, the lowest plasmon lies at 1.72 eV, where that polarisation's ε₁ rises through zero and ε₂, with the free electrons' part, is 4.4. With such a loss a zero counts only if its width is under a fifth of its energy, and this one's width is 0.30 eV. By axis, the lowest plasmons are: none under 8 eV (a zero at 1.74 eV is too damped) along a, 1.75 eV along b and 1.72 eV along c.", "Up to 8 eV, the mean ε₂ of the transitions between bands has local peaks of 17 at 2.6 eV and 11 at 7.3 eV. For light polarised along c, the ε₂ of the transitions between bands is already over 1 at 0.3 eV, the lowest energy that is looked at, so no onset is given. It is over 1 at the plasmon, so no clear window, in which it would stay under 1, opens there.", "Between 0.5 and 5 eV, a small sphere of it in water absorbs with its most prominent peak at 1.62 eV, where its cross-section for each volume is 41 μm² per μm³ and ε is −3.2 + 3.9i for the polarisation that absorbs most. By 5 eV that cross-section has risen further, to 55. The sphere's plasmon needs ε₁ near −3.5 and a small ε₂.", "From 3.97 eV to 4.32 eV, ε₁ is negative for one polarisation and positive for another, and that is the widest of several such stretches. But to count as hyperbolic it has to be larger in size than ε₂ in both, and no such range is 0.05 eV wide. Within that stretch it comes nearest at 4.24 eV, where ε is −0.33 + 11i along a, −0.80 + 12i along b and 0.77 + 12i along c."]}, "run_times": {"this_property": ["r²SCAN single point with independent-particle optics (6 atoms, 720 k-points, 180-point k-mesh for the optics, 86 bands, k·p interpolation between the k-points): 88 s on 4 vCPUs (AMD EPYC)."]}}